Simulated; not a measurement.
{"molecule": "MoO2Cl(NH2)", "what": "The cross section and rate for the ionisation of amidochlorodioxomolybdenum by electrons, with its polarisability, in the gas", "formula": "H2ClMoNO2", "ligands": {"NH2": "amido"}, "about": "Each species is calculated as one molecule in vacuum, in its lowest form found. Molecules are chosen to fill series, and some have never been made.", "series": ["The ions of MoO2ClX, in the gas", "The ions of MoOₙCl(NH2), in the gas"], "method": {"structure": "The lowest form found of the neutral, a singlet, from starts that the learned potential OrbMol-v2 proposed. It was relaxed in ωB97X-D3(BJ), in PySCF.", "cross_section": "The binary-encounter-Bethe (BEB) model of Kim and Rudd (Phys. Rev. A 50, 3954), a formula with no fitted constant, on the binding and kinetic energies of Hartree–Fock orbitals from PySCF 2.15.1. Those are in def2-TZVP. The level with the largest share (94%) of the orbital that ωB97X-D3(BJ)'s ion lacks is moved to ωB97M-V's vertical ionisation energy, as is any that lies above that, and the others keep Hartree–Fock's energies, which are often too deep. The rates depend strongly on those levels, so they're rougher than the peak. It's the total over all the ions that a collision gives, but leaves out excitation followed by autoionisation. Orbitals of like energies are listed together. Atoms beyond Ne have that basis uncontracted, and SBKJC core potentials, after Huo and Kim (Chem. Phys. Lett. 319, 576). Ionisation from those cores is left out.", "on_G₀W₀'s_levels": "The same sum, on ωB97X-D3(BJ)'s orbitals in that basis, with their binding energies from PySCF's G₀W₀ (density-fitted, by analytic continuation), and with no level moved. Each estimates a band of the photoelectron spectrum, without spin–orbit coupling, though beyond about 20 eV a real band often breaks up into satellites. Levels that DFT puts deeper than 40 eV only keep DFT's energies, and are marked so. A level's make-up is Löwdin's, in the free atoms' orbitals.", "dipole_and_polarisability": "ωB97M-V without its VV10 term, in PySCF, with all electrons in x2c-TZVPPall and diffuse functions. The polarisability is the electronic part alone, from the dipole in small static fields."}, "checks_against_measurements": ["On 1 measured peak cross section of a transition metal's compound, BEB on Hartree–Fock's levels is off by 0.30 Å² (2.0%), but that is too few to judge. BEB on G₀W₀'s levels is off by 9.7%.", "The rates, and the cross sections away from the peak, aren't checked.", "On 23 measured first photoelectron bands of transition metals' compounds (mostly closed shells), G₀W₀ is off by a mean of 0.25 eV (2.6%) and at most 0.7 eV, which passes the limit of 5% that was set beforehand. Their deeper levels aren't checked.", "On 16 measured polarisabilities (of hydrides, halides, three metallocenes and OsO4), ωB97M-V is off by a mean of 0.31 Å³ (3.6%), which passes the limit of 6% that was set beforehand, as do its trends. It had no case like this one, so this counts as unchecked."], "vertical_ionisation_energy_eV": {"ωB97M-V": 10.95, "PBE0-D3(BJ)": 10.73, "r²SCAN-D4": 10.56, "B2GP-PLYP-D3(BJ)": 10.81, "CCSD(T)": 10.85}, "Hartree–Fock_orbitals_[binding_eV,kinetic_eV,electrons]": [[12.2, 40.6, 2, "moved to the ionisation energy"], [12.9, 31.5, 2], [13.3, 37.7, 2], [13.6, 60.8, 2], [13.8, 42.7, 2], [15.0, 41.7, 2], [15.7, 49.5, 4], [16.9, 50.7, 2], [16.9, 61.6, 2], [17.9, 49.6, 2], [19.6, 36.3, 2], [29.7, 16.0, 2], [31.9, 51.7, 2], [34.4, 82.7, 4], [55.8, 50.2, 6], [87.1, 33.1, 2], [424.7, 601.9, 2], [560.9, 794.6, 4]], "BEB_cross_section_Å²": {"12 eV": 0.0961, "15 eV": 0.753, "20 eV": 2.97, "30 eV": 6.59, "50 eV": 9.97, "70 eV": 11.0, "100 eV": 11.2, "200 eV": 9.41, "500 eV": 5.78, "1000 eV": 3.57}, "its_peak": {"eV": 88, "Å²": 11.2}, "BEB_rate_coefficient_for_Maxwellian_electrons_m³_per_s": {"kT = 2 eV": {"value": 1.1e-16, "with_the_methods'_highest_and_lowest_ionisation_energies": [1.1e-16, 1.3e-16]}, "kT = 3 eV": {"value": 1.2e-15, "with_the_methods'_highest_and_lowest_ionisation_energies": [1.2e-15, 1.3e-15]}, "kT = 5 eV": {"value": 1e-14, "with_the_methods'_highest_and_lowest_ionisation_energies": [1e-14, 1.1e-14]}, "kT = 10 eV": {"value": 6.4e-14, "with_the_methods'_highest_and_lowest_ionisation_energies": [6.4e-14, 6.5e-14]}}, "on_G₀W₀'s_levels": {"G₀W₀_levels_[binding_eV,kinetic_eV,electrons,make-up]": [[11.1, 43.0, 2, "59% N 2p, 24% Cl 3p"], [11.7, 47.1, 2, "53% O 2p, 46% Cl 3p"], [12.0, 41.8, 2, "51% Cl 3p, 37% O 2p"], [12.0, 49.0, 2, "58% O 2p, 40% Cl 3p"], [12.6, 44.6, 2, "51% O 2p, 37% Cl 3p"], [13.5, 45.1, 2, "38% O 2p, 34% Cl 3p"], [14.0, 44.1, 2, "32% Mo 4d, 25% O 2p"], [14.1, 55.3, 2, "57% O 2p, 31% Mo 4d"], [14.6, 59.3, 2, "55% O 2p, 30% Mo 4d"], [14.8, 51.3, 2, "45% O 2p, 33% Mo 4d"], [15.8, 49.3, 2, "41% N 2p, 31% Mo 4d"], [18.1, 36.9, 2, "62% N 2p, 27% H 1s"], [24.7, 16.2, 2, "91% Cl 3s"], [27.5, 52.7, 2, "62% N 2s, 28% H 1s"], [28.4, 84.2, 4, "81% O 2s"], [49.0, 49.9, 6, "95% Mo 4p", "DFT's"], [75.9, 33.2, 2, "95% Mo 4s", "DFT's"], [393.3, 601.4, 2, "100% N 1s", "DFT's"], [524.1, 793.9, 4, "100% O 1s", "DFT's"]], "BEB_cross_section_Å²": {"12 eV": 0.105, "15 eV": 1.36, "20 eV": 4.25, "30 eV": 8.35, "50 eV": 12.0, "70 eV": 13.1, "100 eV": 13.1, "200 eV": 10.9, "500 eV": 6.62, "1000 eV": 4.07}, "its_peak": {"eV": 84, "Å²": 13.3}, "BEB_rate_coefficient_for_Maxwellian_electrons_m³_per_s": {"kT = 2 eV": 1.8e-16, "kT = 3 eV": 1.9e-15, "kT = 5 eV": 1.4e-14, "kT = 10 eV": 8.3e-14}, "agreement": "Its first level, at 11.06 eV, is 1% above ωB97M-V's vertical ionisation energy. Its peak is 18% above that on Hartree–Fock's levels, and its rate at kT = 3 eV is 53% above theirs."}, "in_ωB97M-V": {"dipole_moment_D": 3.77, "mean_polarisability_Å³": 10.1}, "atoms_in_ωB97X-D3(BJ)_Å": "Mo 0.000 0.000 0.000; O -0.398 -1.103 -1.186; O 0.271 1.503 -0.670; Cl -1.684 0.132 1.513; N 1.609 -0.584 0.855; H 2.331 0.046 1.175; H 1.919 -1.546 0.857", "run_times": ["ωB97X-D3(BJ) relaxations of a neutral species, with its vibrations, and its single points in four functionals and with spin–orbit coupling, and its ions at that structure, its Hartree–Fock orbitals and its dipole in small fields, in PySCF (7 atoms): 707 s on 4 vCPUs (AMD EPYC).", "ωB97X-D3(BJ) single points of a neutral and its cation, with the neutral's Hartree–Fock orbitals and G0W0 levels, in PySCF (7 atoms): 73 s on 4 vCPUs (Intel Xeon)."]}